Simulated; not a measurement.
{"formula": "SrCuAl", "space_group": "C2/m", "property": "electric field gradients and quadrupole couplings", "method": {"name": "r²SCAN", "program": "dft", "known_error": "In our tests on 74 crystals, 83 quadrupole couplings of various elements lay typically 10% from the measured ones, and within 25% four times in five, though small ones can be far off."}, "notes": ["The gradients are for atoms at rest. Vzz is the tensor's principal value of largest size. A coupling is the size of eQVzz/h, for the isotope's tabulated quadrupole moment Q (Stone, IAEA, INDC(NDS)-0833, 2021)."], "caution": "Some of these results are doubtful; see the notes after them.", "values": {"sites": {"Sr": {"Vzz_1e21_V_per_m2": -3.06, "asymmetry": 0.02, "isotope": "87Sr", "quadrupole_coupling_size_MHz": 22.5, "highest_NQR_line_MHz": 3.76}, "Cu": {"Vzz_1e21_V_per_m2": 5.9, "asymmetry": 0.74, "Vzz_axis": "at 83° to its shortest bond (to Al)", "isotope": "63Cu", "quadrupole_coupling_size_MHz": 31.4, "highest_NQR_line_MHz": 17.0}, "Al": {"Vzz_1e21_V_per_m2": -2.65, "asymmetry": 0.88, "isotope": "27Al", "quadrupole_coupling_size_MHz": 9.4, "highest_NQR_line_MHz": 2.54}}}, "structure": {"cell": {"a": 12.241, "b": 4.325, "c": 5.682, "beta": 103.67}, "sites": [["Sr", "4i", 0.1105, 0, 0.3197], ["Cu", "4i", 0.206, 0, 0.886], ["Al", "4i", 0.3895, 0, 0.1748]], "relaxed_in": "r²SCAN", "starting_structure": "a calculated one from the Alexandria database"}, "ground_state": {"method": "r²SCAN", "program": "dft", "energy_above_hull_meV_per_atom": 47, "magnetic_order": "none"}, "notes_on_the_results": {"notes": ["By Löwdin's projections, Cu's d orbitals hold 9.72 electrons, and dxy + dx²−y² − (dxz + dyz)/2 − dz² is −0.06, with z along the axis of Vzz. These counts move charge from anions to cations, so they compare only between sites with like neighbours, and to about 0.03 electron. A positive imbalance makes Vzz more positive, but uneven p orbitals, which aren't counted, often outweigh it.", "At Sr and Al, a coarser mesh of k-points may change the gradient by up to a quarter, or by 0.04 × 10²¹ V/m² where it is small.", "Where the asymmetry is near 1, Vzz's sign and axis say little."]}, "run_times": {"this_property": ["r²SCAN single point with electric field gradients, 2 runs (6 atoms): 7 s (1,375 k-points) and 12 s (2,880 k-points) on 16 vCPUs (AMD EPYC).", "r²SCAN single point (6 atoms, 675 k-points): 32 s on 4 vCPUs (Intel Xeon).", "Together these used 7.2 vCPU-minutes."]}}